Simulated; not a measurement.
{"fragment": "cyclo[C(CH2CH3)(SiI)CHCHCHCH]", "formula": "SiC7H9I", "face": "CoSi₂(110)", "about": "Part of a network of reactions for the thermal atomic layer deposition of CoSi2 on itself. The slab was cut from the crystal at rev-vdW-DF2's lattice (a = 5.349 Å), and is 7.6 Å thick, with its lowest 60% of atoms held and Co and Si outermost. In rev-vdW-DF2 its surface energy is 16% above that of the lowest face that was tried, (111), at chemical potentials midway between those of the film's equilibria with its two neighbouring solids. In rev-vdW-DF2's tests of this slab with Cl, CO and an adatom, a finer k-mesh than the energies' moved an energy of adsorption by up to 0.03 eV (1.8%), a wider cell (where the site was the same) by 0.02 eV (1.3%), and more held layers by 0.03 eV (1.8%), where the percentages are of those energies' mean size.", "method": "Plane-wave PAW DFT. rev-vdW-DF2 made the structures and vibrations, from starts that learned potentials proposed, and r²SCAN+rVV10, optB88-vdW and RPBE are single points on those structures. optB88-vdW is close kin to rev-vdW-DF2, so their agreement shows little, and RPBE has no dispersion, so it binds large fragments too weakly. A star marks what is adsorbed. Each fragment is alone in its cell on a clean face, where a film that grows is crowded and rough. Energies are electronic, with no zero-point energy unless they say so. The slab is Co30Si60, with its lowest 54 atoms held, in a cell of 1.21 nm² by 25 Å, with a dipole correction. Its k-mesh is 2×2 shifted for structures and 3×3 shifted for energies, which are extrapolated from a Gaussian smearing of 0.2 eV. Each energy had a search for lower electronic states. rev-vdW-DF2's also tested for a magnet, and the other methods have spin only where it found one. Free molecules and solids were relaxed in rev-vdW-DF2 too, in cells and meshes of their own, and each method has one cutoff for them and the slab. Atoms count as bonded within 1.22 times the sum of their covalent radii plus 0.1 Å, and hollows of different stacking aren't told apart. Wavenumbers are with the slab held still, so by the reduced mass the stretch of a bond to one of its atoms is too low, by up to about half where that atom is much the lighter.", "search": "The learned potential PET-MAD relaxed 112 starts, which were made by docking it at random sites. It then tried 96 changes to the lowest. Another learned potential relaxed 144 more starts. DFT relaxed 5 of the proposed structures.", "known_errors": ["Against 9 binding energies of H, O and small molecules on Ru, Rh and Ir, derived from measurements, the mean absolute error was 0.33 eV (29% of the mean size) in rev-vdW-DF2, 0.49 (43%) in r²SCAN+rVV10, 0.33 (29%) in optB88-vdW and 0.29 (25%) in RPBE. In rev-vdW-DF2, all of them were too strong. RPBE's error is mostly that of NH₃ and two alkanes, which it binds too weakly or not at all. In rev-vdW-DF2, 7 differences between them of over 0.2 eV (0.61 on average) were 25% off, and 100% had the right sign. So rev-vdW-DF2 missed our pass mark (0.2 eV and 25%, with differences under 50% off and 85% right in sign). Trends between faces are barely tested. No measured case had a halogen, a precursor or a large ligand, or was on Mo or a compound.", "A random 75 early fragments were searched again, about three times as hard and from another seed. In rev-vdW-DF2 that found a state over 0.1 eV lower (3% of a mean formation energy) in 6 of them, by at most 0.8 eV. The larger ones among them had had about 50 to 65 starts on PET-MAD, where later ones have 112."], "first_starts_that_became_something_else_on_PET-MAD": {"[CH3][CH2][C]12[CH][CH][CH][CH]1[Si]2[I]*": 15, "cyclo[C(CH2CH3)(Si)CHCHCHCH]* + I*": 9, "(EtCp)* + I* + Si*": 4, "cyclo[C(CH2CH3)CH(SiI)CHCHCH]*": 4, "others": 8}, "formation_energy_eV": {"reaction": "7 CH4(g) + SiH4(g) + HI(g) → cyclo[C(CH2CH3)(SiI)CHCHCHCH]* + 12 H2(g)", "rev-vdW-DF2": 4.58, "r²SCAN+rVV10": 5.29, "optB88-vdW": 4.55, "RPBE": 7.39, "range": "2.84 eV, 52% of their mean size (0.74 eV without RPBE)", "signs": "agree"}, "in_rev-vdW-DF2": {"bonded": "Si to 1 Co and 1 Si; I to 1 Co; C to 1 Si (×2)", "bonds_to_the_slab_Å": {"Si9–Co(s)": [2.15], "Si9–Si(s)": [2.4], "I10–Co(s)": [2.82], "C15–Si(s)": [1.95], "C17–Si(s)": [1.99]}, "own_bonds_Å": {"C1–C5": 1.53, "C5–C8": 1.54, "C8–Si9": 1.93, "Si9–I10": 2.65, "C8–C11": 1.5, "C11–C13": 1.34, "C13–C15": 1.49, "C8–C17": 1.57, "C15–C17": 1.55}, "bader_charge_e": -0.9, "bader_charges_e": {"C1": 0.02, "C5": 0.05, "C8": -0.58, "Si9": 1.09, "I10": -0.34, "C11": -0.05, "C13": -0.06, "C15": -0.56, "C17": -0.56}, "work_function_eV": {"clean": 5.09, "with_it": 4.37}, "d_band_centre_of_the_bonded_atoms_when_clean_eV": -1.17, "largest_move_of_a_slab_atom_Å": 0.32, "poses_and_their_eV_above_it_on_the_structures_mesh": [["Si to 1 Co and 1 Si; I to 1 Co; C to 1 Si (×2)", 0.0], ["Si to 1 Co and 1 Si; C to 1 Si (×2)", 0.01], ["Si to 1 Co and 2 Si; C to 1 Si (×2)", 0.06], ["Si to 1 Co and 2 Si; I to 1 Co; C to 1 Co (×2)", 0.14], ["Si to 1 Co and 1 Si; C to 1 Co (×2); C to 1 Si", 0.3]], "structure_Å": "C1 0.00 0.00 3.97; H2 0.35 -0.80 3.31; H3 0.53 -0.10 4.93; H4 0.32 0.96 3.53; C5 -1.51 -0.06 4.18; H6 -1.79 -0.99 4.70; H7 -1.83 0.77 4.84; C8 -2.35 0.00 2.88; Si9 -1.82 1.51 1.80; I10 -2.02 3.94 2.84; C11 -3.82 0.04 3.13; H12 -4.29 0.84 3.72; C13 -4.47 -1.01 2.60; H14 -5.54 -1.20 2.71; C15 -3.56 -1.91 1.85; H16 -3.56 -2.94 2.25; C17 -2.16 -1.25 1.94; H18 -1.43 -1.93 2.40; Co(s) -0.85 1.26 -0.10; Si(s) -2.93 2.53 -0.06; Co(s) -2.14 4.72 0.13; Si(s) -4.15 -2.10 -0.01; Si(s) -1.45 -0.98 0.10"}, "run_times": ["a search for a fragment's poses with the learned potential PET-MAD (108 atoms): 1,922 s on 16 vCPUs (Intel Xeon).", "relaxations with a learned potential, and not DFT (108 atoms): 28 s on one shared H100.", "rev-vdW-DF2 relaxation of a slab, 6 runs (90 to 108 atoms): 25 to 471 s each on 16 vCPUs (AMD EPYC, Intel Xeon).", "rev-vdW-DF2 single point on a slab, with a search for lower electronic states, 4 runs (90 to 108 atoms): 59 to 715 s each on 16 vCPUs (AMD EPYC, Intel Xeon).", "r²SCAN+rVV10 single point on a slab, with a search for lower electronic states, 2 runs (90 to 108 atoms): 132 to 172 s each on 16 vCPUs (AMD EPYC).", "optB88-vdW single point on a slab, with a search for lower electronic states, 2 runs (90 to 108 atoms): 59 to 154 s each on 16 vCPUs (AMD EPYC, Intel Xeon).", "RPBE single point on a slab, with a search for lower electronic states, 2 runs (90 to 108 atoms): 38 to 60 s each on 16 vCPUs (AMD EPYC, Intel Xeon).", "rev-vdW-DF2 force constants of an adsorbate by finite differences in the DFT code, 3 runs (108 atoms): 616 to 1,639 s each on 16 vCPUs (AMD EPYC, Intel Xeon)."]}